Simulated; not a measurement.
{"formula": "LiAgPa2O6", "space_group": "R3", "property": "band gap", "method": {"name": "HSE06, without phonons or spin–orbit coupling, but for the values that name the coupling", "program": "dft", "known_error": "In our three tests on gaps that end in an empty f level, HSE06 without spin–orbit coupling lay 0 to 1.1 eV above the measured optical gap."}, "notes": ["The change that spin–orbit coupling makes to the gap is from HSE06 made self-consistent with it.", "Coordinates of k are in the reciprocal axes of the conventional cell.", "The remaining notes are on the crystal's structure and ground state.", "Few compounds of Pa have been made, so a missing competing phase is likelier than usual."], "structure": {"cell": {"a": 5.649, "c": 15.224}, "sites": [["Li", "3a", 0, 0, 0], ["Ag", "3a", 0, 0, 0.4703], ["Pa", "3a", 0, 0, 0.2207], ["Pa", "3a", 0, 0, 0.7134], ["O", "9b", 0.0217, 0.3343, 0.2998], ["O", "9b", 0.0711, 0.7244, 0.7946]], "relaxed_in": "r²SCAN", "starting_structure": "a calculated one from the Alexandria database"}, "values": {"band_gap_eV": 4.21, "gap_type": "indirect", "valence_top_at": "zone-boundary point k = (0, 0.5, 1)", "conduction_bottom_at": "Γ", "least_direct_gap_eV": 4.54, "least_direct_gap_at": "Γ", "band_gap_with_spin_orbit_eV": 4.06, "least_direct_gap_with_spin_orbit_eV": 4.35}, "ground_state": {"method": "r²SCAN", "program": "dft", "energy_above_hull_meV_per_atom": 59, "band_gap_eV": 2.82, "band_gap_with_spin_orbit_eV": 2.64, "magnetic_order": "none"}, "run_times": {"this_property": ["HSE06 single point with band energies, 2 runs (10 atoms): 20 s (4×4×4 k-mesh, bands at 1 k-point) and 22 s (3×3×3 k-mesh, bands at 3 k-points) on 16 vCPUs (Intel Xeon).", "HSE06+SOC single point with band energies (10 atoms, 3×3×3 k-mesh, bands at 3 k-points): 60 s on 16 vCPUs (Intel Xeon).", "Together these used 27 vCPU-minutes."]}}